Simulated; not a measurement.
{"formula": "GeSi", "space_group": "F-43m", "property": "a dopant's or impurity's charge states, levels and formation energy", "of": {"defect": "Sb on Si's site"}, "series": ["Guests on Si's site in GeSi (F-43m)", "Sb on Si's site in different crystals"], "results": {"r²SCAN": {"method": {"name": "r²SCAN supercell at one k-point, searched from several starting structures in PBEsol, corrected for its size, and set against HSE06's band edges, with the energies of the states that are stable or nearly so from a larger supercell of 128 atoms at four k-points", "program": "VASP 6.6.1 for the supercells and the alignment of the band edges, and our DFT code for the host's permittivities, gap in HSE06 and competing phases, with our own scripts for the search, the relaxations and the size correction", "known_error": "As it's run here, 16 levels of single donors were 0.12 eV from measured ones on average, or 39% of their mean depth. It gave no value for 4 more, which may be the harder ones. The tests of the method as it's run here weren't blind: the calculation, and our rules for which values count, were refined after results on those cases had been seen, though nothing was fitted to them. With earlier builds and no larger supercell, a blind test missed our pass mark on 20 donors, whose depths were 0.15 eV from measured ones on average (75% of the mean depth). Formation energies were checked only for 8 interstitial 3d metals in Si, and were 0.43 eV (16%) from measured ones on average, and mostly too low.", "formation_energies": "They are VASP's, all lowered by 0.01 eV, which is our DFT code's difference from it on single points at a charge of +1, each with its own elements. That is because VASP's PAW files here are lighter."}, "values": {"host_band_gap_in_HSE06_eV": 1.09, "stable_charges": [1, 0], "further_charges_may_be_stable": true, "transition_levels": [{"charges": "+1/0", "rests_on": "a hydrogen-like model with r²SCAN's band mass", "above_valence_band_eV": 1.07, "below_conduction_band_eV": 0.02, "kind": "shallow donor"}], "formation_energy_with_fermi_level_at_valence_band_top_eV": {"+1": 0.17, "0": 1.24}, "formation_energy_with_fermi_level_in_mid_gap_eV": 0.71, "growth_for_these_energies": {"favours_the_defect": "most", "chemical_potentials_from_elements_at_0_K_eV": {"Sb": 0.0, "Si": 0.0}, "in_equilibrium_with": ["the phases into which the crystal would decompose, in its place", "elemental Sb", "elemental Si"]}}, "bader_charges": {"method": "Bader's partition of r²SCAN's density in our DFT code, on VASP's structures and spins, in units of e. They are usually much smaller than formal charges.", "by_the_cell's_charge": {"+1": {"guest": -0.01, "atom_that_it_replaces": 0.34, "nearest_neighbours": [{"element": "Ge", "count": 4, "mean_charge": -0.33, "in_the_perfect_crystal": -0.34}]}}}, "second_code": {"method": "Our DFT code repeated the stable states in r²SCAN as single points on VASP's structures and spins, with its own PAW files and its own energies of the elements. It then searched each for a lower electronic state, with the spin free and the atoms held. The structures, the band edges, any change in a larger supercell and any hydrogen-like estimate are taken from the first calculation, so those aren't checked.", "formation_energy_from_the_elements_in_mid_gap": {"VASP_eV": 0.72, "dft_eV": 0.71, "difference_as_percent": -1.4}, "search_by_charge": {"+1": "It found no state more than 0.05 eV lower."}}}, "HSE06": {"method": {"name": "HSE06 supercell at one k-point, with the atoms relaxed from where r²SCAN left them after a search in PBEsol, and corrected for its size, with r²SCAN's changes of energy in a larger supercell of 128 atoms at four k-points", "program": "Our DFT code, after the semilocal runs in VASP 6.6.1, with our own scripts for the search, the relaxations and the size correction", "known_error": "As it's run here, 19 levels of single donors were 0.10 eV from measured ones on average, or 32% of their mean depth. It gave no value for 1 more, which may be the harder ones. The tests of the method as it's run here weren't blind: the calculation, and our rules for which values count, were refined after results on those cases had been seen, though nothing was fitted to them. With an earlier build of VASP, no larger supercell and the atoms held, a blind test missed our pass mark on 20 donors, whose depths were 0.13 eV from measured ones on average (59% of the mean depth)."}, "values": {"host_band_gap_eV": 1.09, "stable_charges": [1, 0], "further_charges_may_be_stable": true, "transition_levels": [{"charges": "+1/0", "rests_on": "a hydrogen-like model with r²SCAN's band mass", "above_valence_band_eV": 1.07, "below_conduction_band_eV": 0.02, "kind": "shallow donor"}]}}, "DD-RSH-CAM": {"method": {"name": "DD-RSH-CAM supercell at one k-point, with the atoms relaxed from where r²SCAN left them after a search in PBEsol, and corrected for its size, with r²SCAN's changes of energy in a larger supercell of 128 atoms at four k-points", "program": "Our DFT code, after the semilocal runs in VASP 6.6.1, with our own scripts for the search, the relaxations and the size correction", "known_error": "As it's run here, 20 levels of single donors were 0.15 eV from measured ones on average, or 50% of their mean depth, and mostly too deep. The tests of the method as it's run here weren't blind: the calculation, and our rules for which values count, were refined after results on those cases had been seen, though nothing was fitted to them. With an earlier build of VASP, no larger supercell and the atoms held, a blind test missed our pass mark on 17 donors, whose depths were 0.19 eV from measured ones on average (79% of the mean depth)."}, "values": {"host_band_gap_eV": 1.01, "stable_charges": [1, 0], "further_charges_may_be_stable": true, "transition_levels": [{"charges": "+1/0", "rests_on": "a hydrogen-like model with r²SCAN's band mass", "above_valence_band_eV": 0.99, "below_conduction_band_eV": 0.02, "kind": "shallow donor"}]}}}, "agreement": "The functionals r²SCAN, HSE06 and DD-RSH-CAM agree that this defect can turn positive (a donor level), and that it is stable at a charge of +1 and 0. A level counts here however deep it is, and needn't dope the crystal. Further charges may be stable in each. The one level that can be compared is (+1/0): r²SCAN, HSE06 and DD-RSH-CAM make it shallow by the same hydrogen-like model, and differ by under 1% of the gap. These results aren't independent: the hybrids start from r²SCAN's structures and spins, or from each other's, and try no other charge, and r²SCAN takes HSE06's band edges.", "formation_energy_from_the_elements_in_mid_gap": {"about": "The guest comes from its element at 0 K, and any atom that it replaces returns to its own, so no compound limits their chemical potentials. The Fermi level is in the middle of HSE06's gap, and each method has its own lowest charge there. The elements have r²SCAN's structures and magnetic orders in each method, but for weak moments and moves worth under 0.05 eV, and any change that r²SCAN found in a larger supercell is added in each. Unless it's noted otherwise, the r²SCAN and rev-vdW-DF2 values are VASP's, shifted by our DFT code's difference from it on single points in r²SCAN. The HSE06 value comes from the same code and supercells as its levels, with no dispersion forces. The rev-vdW-DF2 value comes from single points in VASP on r²SCAN's structures and spins, at each charge within 0.5 eV of the lowest in r²SCAN. HSE06's and rev-vdW-DF2's formation energies haven't been checked against measurements.", "r²SCAN": {"program": "VASP, shifted towards our DFT code", "charge": 1, "energy_eV": 0.71}, "HSE06": {"program": "our DFT code", "charge": 1, "energy_eV": 0.68, "by_charge_with_fermi_level_at_valence_band_top_eV": {"+1": 0.13}}, "rev-vdW-DF2": {"program": "VASP, shifted towards our DFT code", "charge": 1, "energy_eV": 0.87}, "agreement": {"on_the_sign": "they agree", "spread_eV": 0.19, "spread_as_percent_of_the_mean_size": 25}}, "explaining_quantities": {"about": "These are for the first supercell, and the charges that came out stable, except those whose energy is only an estimate. Each functional relaxes from the last one's structure, and stops once it's predicted to gain under 8 meV more (16 in r²SCAN, after its first step), so distances may be a few hundredths of an Å off its own minimum, or still the last one's. One k-point can split bonds that should be equal, by as much as 6% for a soft centre in a narrow gap, and so a splitting of that size doesn't show a real distortion. A guest's move off its site may be false too. Orbitals are Kohn–Sham ones at the supercell's one k-point, which misses the band edges, and count from that functional's own valence-band top with no correction for the cell's charge, so they aren't transition levels. The nearest atoms needn't all be bonded.", "host_band_edges_on_r²SCAN's_structure_with_the_mean_potentials_aligned": {"r²SCAN": {"valence_band_top_eV": 0.0, "conduction_band_bottom_eV": 0.78}, "HSE06": {"valence_band_top_eV": -0.21, "conduction_band_bottom_eV": 0.89}}, "host_static_permittivity_in_r²SCAN_principal_values": [13.0, 13.0, 13.0], "r²SCAN": {"moments_and_shares": "within VASP's atomic spheres", "nearest_atoms_of_the_replaced_atom_Å": {"Ge": [2.4, 2.4, 2.41, 2.4]}, "by_charge": {"+1": {"no_atom_moved_in_this_functional": true, "nearest_atoms_Å": {"Ge": [2.6, 2.6, 2.61, 2.61]}, "guest_off_its_site_Å": 0.05, "largest_move_of_a_host_atom_Å": 0.24, "the_cell's_moment_μB": 0, "highest_filled_orbital": {"eV": -0.24, "percent_on_the_guest": 2}, "lowest_empty_orbital": {"eV": 1.13, "percent_on_the_guest": 6}}}}, "HSE06": {"moments_and_shares": "Hirshfeld's and Voronoi's, in our DFT code", "nearest_atoms_of_the_replaced_atom_Å": {"Ge": [2.4, 2.4, 2.41, 2.4]}, "by_charge": {"+1": {"nearest_atoms_Å": {"Ge": [2.58, 2.59, 2.6, 2.6]}, "guest_off_its_site_Å": 0.03, "largest_move_of_a_host_atom_Å": 0.21, "the_cell's_moment_μB": 0, "highest_filled_orbital": {"eV": -0.32, "percent_on_the_guest": 2}, "lowest_empty_orbital": {"eV": 1.47, "percent_on_the_guest": 3}}}}, "DD-RSH-CAM": {"moments_and_shares": "Hirshfeld's and Voronoi's, in our DFT code", "nearest_atoms_of_the_replaced_atom_Å": {"Ge": [2.4, 2.4, 2.41, 2.4]}, "by_charge": {"+1": {"no_atom_moved_in_this_functional": true, "nearest_atoms_Å": {"Ge": [2.6, 2.6, 2.61, 2.61]}, "guest_off_its_site_Å": 0.05, "largest_move_of_a_host_atom_Å": 0.24, "the_cell's_moment_μB": 0, "highest_filled_orbital": {"eV": -0.29, "percent_on_the_guest": 2}, "lowest_empty_orbital": {"eV": 1.38, "percent_on_the_guest": 3}}}}}, "structure": {"host": {"relaxed_in": "r²SCAN", "relaxed_by": "our DFT code", "cell": {"a": 5.547}, "sites": [["Ge", "4a", 0, 0, 0], ["Si", "4c", 0.25, 0.25, 0.25]], "starting_structure": "a calculated one from the Materials Project"}, "defect_in_r²SCAN": {"supercell_vectors_Å": [[-8.32, 0.0, 8.32], [0.0, 8.32, 8.32], [-8.32, 8.32, 0.0]], "the_16_nearest_atoms_from_the_guest_by_charge_Å": {"+1": [["Ge", -1.49, 1.54, 1.48], ["Ge", 1.47, 1.54, -1.49], ["Ge", 1.52, -1.47, 1.53], ["Ge", -1.53, -1.46, -1.53], ["Si", 2.8, -2.76, -0.01], ["Si", -0.02, -2.76, 2.8], ["Si", 0.01, -2.76, -2.81], ["Si", -2.81, -2.76, 0.01], ["Si", 2.79, 0.04, -2.8], ["Si", -2.8, 0.04, 2.79], ["Si", 2.8, 0.08, 2.81], ["Si", -2.81, 0.08, -2.81], ["Si", 2.79, 2.84, 0.02], ["Si", 0.02, 2.84, 2.79], ["Si", -2.8, 2.84, -0.03], ["Si", -0.04, 2.84, -2.8]]}}}, "notes": {"on all the methods": ["Charges from +1 to −1 were calculated, in a supercell of 54 atoms whose images lie 11.8 Å apart. There, at one mean-value k-point, away from Γ, VASP relaxed 14 defect structures with PBEsol, and then, with r²SCAN, the best at each charge that the defect held. A relaxation stops, often at its first step in the second functional, once it is predicted to gain under 4 meV more in the first or 8 meV in the second (16 after its first step), and that gain is counted. One that runs out of steps may have up to 50 meV left. The size correction (after Kumagai and Oba) uses a static permittivity of 13.0. Of the structures in PBEsol, 4 began from random distortions, at a charge of +1. Where PBEsol left other forms near the best there, the lowest few were relaxed in r²SCAN too. That stage found no clearly lower state that is counted.", "At a charge of −1 the extra electrons spread widely from each of the search's usual starting structures that settled in PBEsol, whose conduction band lies too low. So four distorted starting structures were relaxed again at a k-point where that band lies 0.15 eV higher. None gave a settled structure with those electrons localised in the gap. A DX centre isn't ruled out.", "Only the nearest neighbours are listed, so longer bonds may be left out.", "Every value leaves out spin–orbit coupling, which in r²SCAN narrows the host's gap by 0.06 eV (7%).", "The host was relaxed with its symmetry kept. On a coarser k-mesh that both codes took, VASP's gap with the supercell's PAW files differs from our DFT code's in HSE06 by +0.009 eV (+0.9%), and in DD-RSH-CAM by +0.058 eV (+5.8%). The conduction-band bottom is set by our DFT code's gap, so depths below it from VASP's cells would change by as much against VASP's own.", "DD-RSH-CAM's share of exact exchange comes from the electronic permittivity in r²SCAN, and wasn't made self-consistent. Fitted to the screening in the random-phase approximation on r²SCAN's bands, its inverse range is 1.22 Å⁻¹.", "The search can still miss a lower structure. In 91 settled defects of a random sample, twelve further random starting structures at each charge that they held lowered the least energy at some Fermi level by over 0.1 eV in 11, in r²SCAN's first supercell. The median of those falls was 0.4 eV (17% of the gap), and the largest 1.9 eV. Counting unstable charges too, 27 of 424 states fell by over 0.1 eV. This record's values include no such further random structures.", "To scale any error here, 0.1 eV is 9.1% of this crystal's gap in HSE06. The tests and other runs of ours that the methods' notes cite mostly used earlier builds of the programs."], "on r²SCAN": ["Aligned by the mean electrostatic potential, HSE06's valence-band top lies 0.21 eV below r²SCAN's, and its conduction-band bottom 0.11 eV above r²SCAN's, whose gap is 0.78 eV with the supercell's settings. Unless it is said below, a deep level stays put while those edges move, so its depth changes by that edge's shift.", "With r²SCAN, VASP also relaxed the states that are stable or nearly so in a larger supercell, of 128 atoms whose images lie 15.7 Å apart, and corrected them likewise. That changed their energies by −0.02 eV at +1. In that cell they and the perfect crystal were last relaxed with four k-points in place of one, which by itself changed their energies by up to 0.01 eV. The results include those changes, while the structures are the first cell's. Any other charge takes the change of the nearest one that was repeated. Counting from the valence-band top, the first cell alone gave (+1/0) shallow, about 0.022 eV from the conduction-band bottom by a hydrogen-like model.", "The level (+1/0) is shallow: no deeper state of its electron was found by a search that began in PBEsol, and a hydrogen-like model with a calculated band mass of 0.28 free-electron masses binds it by roughly 0.022 eV.", "At a charge of +1, it has 4 Ge at 2.61 Å, where Si had 4 Ge at 2.40 Å.", "These energies put the crystal 14 meV per atom above its competing phases of other formulas, which is within the functional's error, so it is taken as level with them, which narrows the chemical potentials' range or fixes them.", "The chemical potentials rest on energies at 0 K in r²SCAN, by our DFT code, of the elements, the host and any competing phases, each relaxed within its symmetry and searched for lower magnetic states in small cells. Those phases were picked from lists of known and predicted crystals by earlier calculations and learned potentials' estimates, so one may have been missed. Unmeasured cells that seem to be only the host with a little of the guest weren't counted."], "on HSE06": ["Our DFT code then relaxed the perfect cell and two of the defect's structures in HSE06, on the same lattice. The perfect cell's atoms hardly moved. The valence-band top is the perfect cell's highest level, moved by HSE06's step from its k-point to the true top, and the gap of 1.1 eV is HSE06's by our DFT code.", "At each structure's end our DFT code searched for a lower electronic state, with the net spin free. The atoms were held in that search, so it can miss a state that is lower only once they have moved. For the states that count it found none more than 0.03 eV lower.", "With r²SCAN, VASP also relaxed the states that are stable or nearly so in a larger supercell, of 128 atoms whose images lie 15.7 Å apart, and corrected them likewise. That changed their energies by −0.02 eV at +1. In that cell they and the perfect crystal were last relaxed with four k-points in place of one, which by itself changed their energies by up to 0.01 eV. HSE06 wasn't run in that cell, and its energies at those charges are given the same changes. Any other charge takes the change of the nearest one that was repeated.", "As the Fermi level rises through the gap, the defect's charge goes from +1 to 0. (+1/0) is shallow: no deeper state of its electron was found, and a hydrogen-like model with a calculated band mass of 0.28 free-electron masses binds it by roughly 0.022 eV. No negative state was found to be stable in the gap.", "Counting from the valence-band top, the study from r²SCAN's energies, in the same gap, has (+1/0) shallow, about 0.022 eV from the conduction-band bottom by a hydrogen-like model.", "At a charge of +1, it has 4 Ge at 2.59 Å, where Si had 4 Ge at 2.40 Å.", "In HSE06 some of the charge is in a band at a charge of 0, so that state is left out.", "The defect's own relaxation in HSE06 gained 0.00 eV at +1.", "These further numbers aren't settled. A state at a charge of 0 isn't counted, since some of the charge is in a band. If it is counted, then by HSE06's own states, at +1 and 0, (+1/0) lies 0.13 eV inside the conduction band. The energy of so spread an electron depends on the cell. At its one k-point, the perfect crystal's lowest empty level lies 0.46 eV above the conduction-band bottom, and the electron gains up to 0.11 eV by exchange with itself.", "A shallow level's depth isn't the hybrid's own, since the model takes the mass and permittivity that the study in r²SCAN used."], "on DD-RSH-CAM": ["Our DFT code then relaxed the perfect cell and two of the defect's structures in DD-RSH-CAM, on the same lattice. The perfect cell's atoms hardly moved. The valence-band top is the perfect cell's highest level, moved by DD-RSH-CAM's step from its k-point to the true top, and the gap of 1.0 eV is DD-RSH-CAM's by our DFT code. DD-RSH-CAM's share of exact exchange falls from 100% at short range to 8% at long range, which is the inverse of the crystal's electronic permittivity, and is half way between at 0.4 Å.", "At each structure's end our DFT code searched for a lower electronic state, with the net spin free. The atoms were held in that search, so it can miss a state that is lower only once they have moved. For the states that count it found none more than 0.03 eV lower.", "With r²SCAN, VASP also relaxed the states that are stable or nearly so in a larger supercell, of 128 atoms whose images lie 15.7 Å apart, and corrected them likewise. That changed their energies by −0.02 eV at +1. In that cell they and the perfect crystal were last relaxed with four k-points in place of one, which by itself changed their energies by up to 0.01 eV. DD-RSH-CAM wasn't run in that cell, and its energies at those charges are given the same changes. Any other charge takes the change of the nearest one that was repeated.", "As the Fermi level rises through the gap, the defect's charge goes from +1 to 0. (+1/0) is shallow: no deeper state of its electron was found, and a hydrogen-like model with a calculated band mass of 0.28 free-electron masses binds it by roughly 0.022 eV. No negative state was found to be stable in the gap.", "Counting from the valence-band top, the study from r²SCAN's energies, in HSE06's gap of 1.1 eV, has (+1/0) shallow, about 0.022 eV from the conduction-band bottom by a hydrogen-like model.", "At a charge of +1, it has 4 Ge at 2.61 Å, where Si had 4 Ge at 2.40 Å.", "In DD-RSH-CAM some of the charge is in a band at a charge of 0, so that state is left out.", "The defect's own relaxation in DD-RSH-CAM gained 0.00 eV at +1.", "These further numbers aren't settled. A state at a charge of 0 isn't counted, since some of the charge is in a band. If it is counted, then by DD-RSH-CAM's own states, at +1 and 0, (+1/0) lies 0.09 eV inside the conduction band. The energy of so spread an electron depends on the cell. At its one k-point, the perfect crystal's lowest empty level lies 0.44 eV above the conduction-band bottom, and the electron gains up to 0.14 eV by exchange with itself.", "A shallow level's depth isn't the hybrid's own, since the model takes the mass and permittivity that the study in r²SCAN used."]}, "run_times": ["HSE06 single point, with a search for lower states, in our DFT code (54 atoms): 113 s on 8 vCPUs (AMD EPYC).", "HSE06 relaxation, with a search for lower states, in our DFT code, 3 runs (54 atoms): 66 to 269 s each on 8 vCPUs (AMD EPYC, Intel Xeon).", "HSE06 band edges of the host in our DFT code (2 atoms): 5 s on 16 vCPUs (AMD EPYC).", "DD-RSH-CAM single point, with a search for lower states, in our DFT code (54 atoms): 104 s on 8 vCPUs (AMD EPYC).", "DD-RSH-CAM relaxation, with a search for lower states, in our DFT code, 3 runs (54 atoms): 64 to 333 s each on 8 vCPUs (AMD EPYC, Intel Xeon).", "DD-RSH-CAM band edges of the host in our DFT code (2 atoms): 7 s on 16 vCPUs (AMD EPYC).", "HSE06 single point of a reference in our DFT code, 2 runs (2 atoms): 7 to 18 s each on 8 vCPUs (AMD EPYC).", "r²SCAN single point, with a search for lower states, in our DFT code, 2 runs (54 atoms): 35 to 48 s each on 8 vCPUs (AMD EPYC).", "r²SCAN single point of a reference in our DFT code, 2 runs (2 atoms): 2 to 6 s each on 8 vCPUs (AMD EPYC, Intel Xeon)."]}